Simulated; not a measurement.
{"formula": "NaTlWF6", "space_group": "P-31c", "property": "band gap", "method": {"name": "HSE06, without phonons or spin–orbit coupling", "program": "dft", "known_error": "In our one test on a magnet of a 4d or 5d metal HSE06's gap was about 2 eV wider than the measured one, and in 44 magnetic insulators of 3d metals it missed by 0.7 eV on average."}, "notes": ["The least direct gap is taken within one spin.", "Spin–orbit coupling, which is left out, may narrow this gap.", "In our tests on 202 insulators with thallium, it took 0.15 eV off the gap in the median, and up to 1.0.", "HSE06's band edges were sought on its k-mesh, at points where the ground state's bands lie at or near their edges, and where its own levels pointed to a narrower gap. So a place that symmetry doesn't fix is usually taken from those bands, and is only rough.", "An atomic sphere holds only a third to three quarters of a 4d or 5d ion's spin.", "Coordinates of k are in the reciprocal axes of the conventional cell.", "The remaining notes are on the crystal's structure and ground state.", "The gap in r²SCAN+U may be too narrow, but a U on Mo or W can also open a gap in a crystal that is really a metal.", "The magnetic orders were compared without spin–orbit coupling, which is strong on W, and can change which is lowest.", "r²SCAN+U can choose the wrong magnetic order, or give one to a crystal that really has none."], "caution": "The crystal's structure or ground state is in some doubt; see the notes after the results.", "values": {"band_gap_eV": 1.96, "gap_type": "indirect, but nearly direct", "valence_top_at": "near k = (0.66, −0.33, 0.31)", "conduction_bottom_at": "M", "least_direct_gap_eV": 1.99, "least_direct_gap_at": "near k = (0.64, −0.32, 0.3)", "band_gap_with_spin_orbit_eV": null, "sizes_of_the_largest_moments_within_atomic_spheres_μB": {"W": 0.95}}, "structure": {"cell": {"a": 5.745, "c": 11.713}, "sites": [["Na", "2c", "1/3", "2/3", 0.25], ["Tl", "2b", 0, 0, 0], ["W", "2d", "2/3", "1/3", 0.25], ["F", "12i", 0.0432, 0.392, 0.653]], "relaxed_in": "r²SCAN+U (U = 3 eV on W)", "starting_structure": "a calculated one from the Alexandria database"}, "ground_state": {"method": "r²SCAN+U", "program": "dft", "energy_above_hull_meV_per_atom": 31, "band_gap_eV": 2.19, "band_gap_with_spin_orbit_eV": 2.17, "magnetic_order": "ferromagnetic", "kind_of_order_is_decided_in_this_method": false}, "notes_on_the_results": {"notes": ["Both edges belong to the majority spin.", "HSE06 with spin–orbit coupling isn't set up here for magnets. The change that the coupling makes in r²SCAN+U would leave a gap of 1.94 eV, but what it does to this partly filled shell there needn't hold in HSE06.", "The remaining notes are on the crystal's structure and ground state.", "The magnetic order is undecided, since the lowest states are too close to rank with confidence.", "The gap depends on the order: in r²SCAN+U and on the same k-points, another state, with opposed spins and no net moment, has a gap that is 0.13 eV wider."]}, "run_times": {"this_property": ["HSE06 single point with band energies, 2 runs (18 atoms, 32 k-points, bands at 2 k-points, spin-polarised): 63 s to 2.2 min each on 16 vCPUs (Intel Xeon).", "PBEsol+U single point, 2 runs (18 atoms, 12 k-points, spin-polarised): 10 to 12 s each on 4 vCPUs (Intel Xeon).", "PBEsol+U search for the lowest filling of the orbitals (18 atoms, 12 k-points, spin-polarised, light settings): 2.5 min on 4 vCPUs (Intel Xeon).", "Together these used 63 vCPU-minutes."]}}